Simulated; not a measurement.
{"formula": "Na3HoCl6", "space_group": "P2_1/c", "property": "surface energy and band edges", "of": {"face": "(1 0 -1)", "termination": "Cl, with Cl at 0.09 Å and Cl at 0.23 Å beneath it as cut"}, "method": {"name": "r²SCAN+rVV10 on a slab, with HSE06 for the band edges that are marked so", "program": "our DFT code", "known_error": "In our tests on ten faces, ionisation energies were on average 0.4 eV off in HSE06 and 0.8 in r²SCAN, and up to 1.1 and 1.7 too low (MgO), and seven faces' affinities 0.3 and 0.4 eV off on average, and up to 0.9 and 1.2; the surface energy is untested."}, "notes": ["The band edges are the crystal's own, and leave out the face's states in the gap.", "The cut breaks 11.1 Na–Cl (2.72 to 3.14 Å) and 2.8 Ho–Cl (2.60 Å) bonds per nm², for the two new faces together.", "The band edges leave out the 4f levels of Ho, which may really lie in the gap and set the ionisation energy or the affinity.", "The slab is bare and stoichiometric. A learned potential (PET-OMat) chose its cut and starting positions, from which r²SCAN+rVV10 relaxed it, with its middle held. A reconstruction may have been missed.", "The remaining notes are on the crystal's structure and ground state.", "Ho is calculated as trivalent, with its 4f electrons held in the core, so their moment and levels are left out. Its PAW file is pslibrary's, regenerated with an added f projector that was set by agreement with VASP.", "The gap in r²SCAN+rVV10 is usually too narrow, but the 4f levels that are left out, above all Pr's and Tb's, can really lie inside a wide gap, and make the real one narrower still."], "caution": "Some of these results are doubtful; see the notes after them.", "values": {"surface_energy_J_per_m2": 0.46, "ionisation_energy_eV": 8.22, "electron_affinity_eV": 2.28, "ionisation_energy_hse06_eV": 8.79, "electron_affinity_hse06_eV": 1.99, "gap_at_face_eV": 4.99, "filled_surface_states_above_valence_top_eV": 0.95, "tensile_surface_stress_averaged_over_directions_N_per_m": 0.3, "outer_atoms_move_out_from_slab_middle_A": {"Cl": 0.09}}, "structure": {"cell": {"a": 6.688, "b": 7.215, "c": 11.913, "beta": 122.94}, "sites": [["Na", "2a", 0, 0, 0], ["Na", "4e", 0.2079, 0.0884, 0.7422], ["Ho", "2d", 0.5, 0, 0.5], ["Cl", "4e", 0.1129, 0.1799, 0.4316], ["Cl", "4e", 0.2529, 0.8074, 0.921], ["Cl", "4e", 0.4052, 0.0614, 0.2583]], "relaxed_in": "r²SCAN+rVV10", "starting_structure": "a measured one from the Crystallography Open Database", "slab": {"atoms": 60, "thickness_A": 20.1, "surface_cell": {"a": 7.21, "b": 10.0, "gamma": 90.0}}}, "ground_state": {"method": "r²SCAN+rVV10", "program": "our DFT code", "energy_above_hull_meV_per_atom": 4, "magnetic_order_without_4f_moments": "none"}, "notes_on_the_results": {"notes": ["Relaxing forms new Na–Cl bonds of 2.66 Å in place of severed ones.", "It moves Cl atoms by up to 1.1 Å, so the values are of a face that has rearranged, and may no longer end as it was cut.", "Another cut of this face gives 0.33 J/m².", "The remaining notes are on the crystal's structure and ground state.", "Its volume ends 5% smaller than in the measured structure from which it began, which is beyond the usual error."]}, "run_times": {"this_property": ["The learned potential PET-OMat, first guess at the structure, which DFT may not use (20 atoms): 13 s on 4 vCPUs (AMD EPYC).", "The learned potential PET-OMat, screening and relaxations of candidate slabs, 3 runs (at most 128 atoms): from 87 s (1 face) to 15 min (15 faces) on 16 vCPUs (AMD EPYC), summing to 18 min.", "Our DFT code, r²SCAN+rVV10 relaxation in a fixed cell, 8 runs (cell with vacuum): from 27 s (40 atoms, 6 k-points, 5 steps) to 53 s (60 atoms, 6 k-points, 7 steps) on 16 vCPUs (AMD EPYC), summing to 5.4 min.", "Our DFT code, r²SCAN+rVV10 single point, 14 runs: from 7 s (20 atoms, 36 k-points) to 41 s (60 atoms, 9 k-points, cell with vacuum) on 16 vCPUs (AMD EPYC), summing to 4.7 min.", "Our DFT code, r²SCAN+rVV10 single point (20 atoms, 3×3×3 k-mesh): 15 s on 4 vCPUs (AMD EPYC).", "Our DFT code, r²SCAN+rVV10 single point with band energies, 4 runs (60 atoms, 9 k-points, cell with vacuum): from 61 s (bands at 16 k-points) to 76 s (bands at 17 k-points) on 16 vCPUs (AMD EPYC), summing to 4.4 min.", "Our DFT code, r²SCAN+rVV10 single point with band energies, 2 runs (20 atoms, bands at 1 k-point): 13 s (12 k-points) and 13 s (18 k-points) on 4 vCPUs (AMD EPYC).", "Our DFT code, HSE06 single point with band energies (20 atoms, 12 k-points, bands at 3 k-points): 1.7 min on 16 vCPUs (AMD EPYC).", "Our DFT code, HSE06 single point, 4 runs (40 atoms, 4 k-points, cell with vacuum): 12 to 18 min each on 16 vCPUs (AMD EPYC), summing to 61 min.", "Together these used 25 vCPU-hours.", "These runs were for 4 cuts of its faces together."]}}